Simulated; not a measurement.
{"formula": "Ca2MgSi2O7", "space_group": "P-42_1m", "property": "relaxed structure and ground state", "method": {"name": "vdW-DF-cx", "program": "VASP 6.6.1", "in_general": "The crystal is relaxed with density functional theory in VASP, a plane-wave PAW code, using vdW-DF-cx, a nonlocal van der Waals functional, with spin. DFT starts from a learned potential's guess (PET-MAD or PET-OMat) where that lies near the starting structure, and from the starting structure too where the guess goes far. A few collinear magnetic orders are tried wherever a moment survives, and the relaxation keeps the starting symmetry unless such an order lowers it. All this is at 0 K, for perfectly ordered crystals, without zero-point energy, spin–orbit coupling or a Hubbard U. VASP gives the energies, forces and stresses, and our own optimiser moves the atoms and the cell, with the stress corrected for the finite cutoff."}, "values": {"volume_Å3_per_atom": 12.75, "density_g_per_cm3": 2.96, "formation_energy_eV_per_atom": -3.074, "band_gap_eV": 4.6, "least_direct_gap_eV": 5.05, "magnetic_order": "none"}, "structure": {"cell": {"a": 7.831, "c": 4.988}, "sites": [["Ca", "4e", 0.168, 0.668, 0.4957], ["Mg", "2a", 0, 0, 0], ["Si", "4e", 0.3585, 0.8585, 0.0699], ["O", "2c", 0, 0.5, 0.8103], ["O", "4e", 0.3581, 0.8581, 0.7466], ["O", "8f", 0.0821, 0.1837, 0.7771]], "relaxed_in": "vdW-DF-cx", "starting_structure": "a calculated one from the Materials Project", "before_relaxation": {"space_group": "P-42_1m", "cell": {"a": 7.908, "c": 5.053}, "sites": [["Ca", "4e", 0.1699, 0.6699, 0.4973], ["Mg", "2a", 0, 0, 0], ["Si", "4e", 0.3591, 0.8591, 0.0693], ["O", "2c", 0, 0.5, 0.8135], ["O", "4e", 0.3573, 0.8573, 0.7495], ["O", "8f", 0.082, 0.1848, 0.7809]]}}, "notes_on_the_results": {"notes": ["Relaxed Ca₂MgSi₂O₇: space group P-42_1m, 24 atoms in the primitive cell, 12.75 Å³ per atom, 2.96 g/cm³", "Neighbours: Ca has 8 O at 2.39 to 2.72 Å. Mg has 4 O at 1.93 Å [MgO₄ tetrahedron]. Si has 4 O (1 at 1.61, 2 at 1.64 and 1 at 1.68 Å) [SiO₄ tetrahedron, angles 101 to 118°]. O1 has 2 Si at 1.68 Å (138° apart) and 2 Ca at 2.43 Å. O2 has 1 Si at 1.61 Å and 3 Ca (1 at 2.45 and 2 at 2.72 Å). O3 has 1 Si at 1.64 Å, 1 Mg at 1.93 Å and 2 Ca at 2.39 and 2.67 Å. The shortest Ca–Si distance is 2.99 Å, Mg–Si 3.04 Å, Si–Si 3.13 Å, Ca–Ca 3.72 Å and Ca–Mg 3.82 Å.", "Formation energy: −3.074 eV per atom, from fcc Ca (space group Fm-3m), hcp Mg (space group P6_3/mmc), Si (space group Fd-3m) and O₂ molecules.", "Magnetism: no moments survive from a start with parallel spins.", "Band gap (vdW-DF-cx): 4.60 eV, indirect, from Z to Γ. The least direct gap is 5.05 eV, at Γ."]}, "run_times": {"this_calculation": ["The learned potential PET-MAD, first guess at the structure, which DFT may not use (24 atoms): 12 s on 4 vCPUs (Intel Xeon).", "VASP, vdW-DF-cx single point, 2 runs (24 atoms): 62 s (16 k-points, spin-polarised, light settings) and 65 s (72 k-points) on 32 vCPUs.", "The learned potential PET-OMat, finite-difference Hessian to precondition DFT's relaxation (24 atoms): 19 s on 4 vCPUs (Intel Xeon).", "VASP, vdW-DF-cx relaxation (24 atoms, 16 k-points, 3 steps): 1.9 min on 32 vCPUs (Intel Xeon).", "VASP, vdW-DF-cx single point with band energies (24 atoms, 45 k-points, bands at 51 k-points): 2.0 min on 32 vCPUs (AMD EPYC).", "Together these used 3.3 vCPU-hours."]}}